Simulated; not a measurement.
{"step": "MoO(NH)Cl2* + H* → MoO(NH)Cl* + HCl*", "face": "β-Mo₂N(001)", "about": "Part of a network of reactions for the thermal atomic layer deposition of Mo2N on itself. The slab was cut from the crystal at rev-vdW-DF2's lattice (a = 4.244, c = 7.987 Å), and is 10.3 Å thick, with its lowest 67% of atoms held and Mo and N outermost. In rev-vdW-DF2 it had the lowest surface energy of 12 endings with the film's own formula, of 8 low-index faces that aren't polar, each in its smallest cell. In rev-vdW-DF2's tests of this slab with Cl, CO and an adatom, a finer k-mesh than the energies' moved an energy of adsorption by up to 0.03 eV (1.3%), a wider cell (where the site was the same) by 0.01 eV (0.4%), and more held layers by 0.01 eV (0.6%), where the percentages are of those energies' mean size. In rev-vdW-DF2 3.5% of the bulk crystal's phonon modes are imaginary, down to 125i cm⁻¹, so it may distort, though this slab didn't. By that functional's static energies this ending would take up more N wherever the film is stable, so a lone fragment here binds to a face that would probably be partly covered. Vibrations are taken on a rigid slab, so by the reduced mass the stretch of a bond to one of its N, other than H's, can be a quarter or more too low. The film is taken to be this form of the crystal, though it may grow in another, or be amorphous.", "method": "Plane-wave PAW DFT in our DFT code. rev-vdW-DF2 made the structures and vibrations, from starts that learned potentials proposed, and r²SCAN+rVV10, optB88-vdW and RPBE are single points on those structures. optB88-vdW is close kin to rev-vdW-DF2, so their agreement shows little, and RPBE has no dispersion, so it binds large fragments too weakly. A star marks what is adsorbed. Each fragment is alone in its cell on a clean face, where a film that grows is crowded and rough. Energies are electronic, with no zero-point energy unless they say so. The slab is Mo72N36, with its lowest 72 atoms held, in a cell of 1.08 nm² by 25 Å, with a dipole correction. Its k-mesh is 2×2 shifted for structures and 3×3 shifted for energies, which are extrapolated from a Gaussian smearing of 0.2 eV. Each energy had a search for lower electronic states. rev-vdW-DF2's also tested for a magnet, and the other methods have spin only where it found one. Wavenumbers are with the slab held still, so by the reduced mass the stretch of a bond to one of its atoms is too low, by up to about half where that atom is much the lighter. Reactants and products are each at their lowest found, and apart, from runs that aren't among those timed here. Atoms count as bonded within 1.22 times the sum of their covalent radii plus 0.1 Å, and hollows of different stacking aren't told apart.", "search": "The learned potential PET-MAD began 36 scans and 80 guesses with the bonds half made, and refined the lowest. Another learned potential climbed from 32 copies of the lowest tops. DFT tried 2 of the lowest paths, and a lower one may exist. Moves between sites and conformers are taken to be faster than the step. One calculator jumped between all these structures, which is the likely cause of any warning on its trajectory's energy.", "known_errors": ["Against 15 barriers of small molecules on Ru, Rh, Ir and NiAl, derived from measurements (three are those of functionals that match molecular beams, one of them RPBE), the mean absolute error was 0.41 eV (46% of the mean size) in rev-vdW-DF2, 0.50 (55%) in r²SCAN+rVV10, 0.35 (39%) in optB88-vdW and 0.16 (18%) in RPBE. On average rev-vdW-DF2 put the 7 from the gas 0.56 eV (77%) too low, the 5 splittings on the surface 0.29 eV (31%) too low and the 3 recombinations 0.28 eV (22%) too high. In rev-vdW-DF2, 29 differences between them of over 0.2 eV (0.87 on average) were 58% off, and 86% had the right sign. So rev-vdW-DF2 missed our pass mark (0.2 eV and 25%, with differences under 50% off and 85% right in sign). RPBE met it. Trends between faces are barely tested. No measured case had a halogen, a precursor or a large ligand, or was on Mo or a silicide.", "In all 26 whole reactions that were checked against tabulated enthalpies (of metal halides, carbonyls and RuO₄), all four methods put the way from the gaseous precursor to the film too far uphill, by a mean 1.6 to 1.9 eV a molecule (47% to 57% of the mean size). Their spread doesn't show this error, and how it's shared among the steps is unknown.", "A random 162 steps were searched again on PET-MAD alone, about three times as hard and from another seed. In rev-vdW-DF2 its top was over 0.1 eV lower (about 14% of a typical barrier) in 24, and that much higher in 11. Only 10 of the lower ones were converged saddles that lead to the products, and those were at most 0.5 eV lower.", "As a test of the program alone, VASP made r²SCAN+rVV10 single points on the same structures for 1099 steps of smaller fragments without spin. Its barriers differed from our DFT code's by a mean 0.004 eV (0.6% of their mean size), and by at most 0.03."], "outcome": "On the lowest proposed path DFT couldn't converge this step's saddle, so the barrier is only an estimate, which may be too high or too low. The top is no stationary point: DFT relaxed it with its reacting coordinates held where PET-MAD's path was highest, and with springs on any other bond within the adsorbate that was about to part. ", "reaction_energy_eV": {"rev-vdW-DF2": 2.31, "r²SCAN+rVV10": 2.47, "optB88-vdW": 2.26, "RPBE": 2.08, "range": "0.39 eV, 17% of their mean size (0.21 eV without RPBE)", "signs": "agree"}, "in_rev-vdW-DF2": {"apart": {"MoO(NH)Cl2*": "Mo to 4 Mo; Cl to 1 Mo (×2); N to 1 Mo; O to 1 Mo", "H*": "H to 4 Mo", "MoO(NH)Cl*": "Mo to 4 Mo; Cl to 1 Mo; N to 1 Mo; O to 1 Mo", "HCl*": "Cl to 1 Mo"}, "at_the_top": {"bonds_to_the_slab_Å": {"Mo1–Mo(s)": [2.59, 2.8, 2.83, 3.39], "Cl2–Mo(s)": [2.69], "Cl3–Mo(s)": [2.6], "N4–Mo(s)": [2.07], "O6–Mo(s)": [2.11]}, "own_bonds_Å": {"Mo1–Cl3": 2.38, "Mo1–N4": 1.88, "N4–H5": 1.03, "Mo1–O6": 1.84, "Cl2–H7": 1.3}, "bader_charge_e": -1.1, "bader_charges_e": {"Mo1": 1.33, "Cl2": -0.34, "Cl3": -0.58, "N4": -1.2, "H5": 0.37, "O6": -1.03, "H7": 0.35}, "work_function_eV": {"clean": 4.15, "with_it": 3.98}, "d_band_centre_of_the_bonded_atoms_when_clean_eV": -0.31, "largest_move_of_a_slab_atom_Å": 0.2, "wavenumbers_cm-1": "26i 56 79 89 100 125 150 182 191 221 262 315 359 431 440 489 686 718 772 2603 3371", "structure_Å": "Mo1 0.00 0.00 1.76; Cl2 4.26 1.83 2.36; Cl3 -1.72 -1.57 2.25; N4 -0.69 1.74 1.90; H5 -0.49 2.52 2.55; O6 1.74 -0.58 1.89; H7 3.36 0.90 2.14; Mo(s) -1.19 -1.12 -0.25; Mo(s) 1.83 1.87 -0.39; Mo(s) -1.05 1.82 -0.14; Mo(s) 1.74 -1.06 -0.16; Mo(s) 4.88 1.92 -0.26"}}, "doubts": ["Some of these results are doubtful; see the notes after them."], "notes_on_the_results": {"doubts": ["The top had the program's warning on its electronic state: density in vacuum."]}, "run_times": ["a search for a fragment's poses with the learned potential PET-MAD (114 atoms): 1,158 s on 16 vCPUs (AMD EPYC).", "a search for a step's saddles with the learned potential PET-MAD (115 atoms): 3,791 s on 16 vCPUs (Intel Xeon).", "rev-vdW-DF2 search for a saddle and its ends in our DFT code, with the learned potential PET-MAD choosing the steps (115 atoms): 4,138 s on 16 vCPUs (Intel Xeon).", "rev-vdW-DF2 relaxation of a slab in our DFT code (108 atoms): 56 s on 16 vCPUs (AMD EPYC).", "rev-vdW-DF2 single point on a slab in our DFT code, with a search for lower electronic states, 3 runs (108 to 115 atoms): 35 to 498 s each on 16 vCPUs (AMD EPYC, Intel Xeon).", "r²SCAN+rVV10 single point on a slab in our DFT code, with a search for lower electronic states, 2 runs (108 to 115 atoms): 332 to 705 s each on 16 vCPUs (Intel Xeon).", "optB88-vdW single point on a slab in our DFT code, with a search for lower electronic states, 2 runs (108 to 115 atoms): 132 to 247 s each on 16 vCPUs (AMD EPYC, Intel Xeon).", "RPBE single point on a slab in our DFT code, with a search for lower electronic states, 2 runs (108 to 115 atoms): 54 to 180 s each on 16 vCPUs (AMD EPYC, Intel Xeon).", "searches for saddles and their ends with a learned potential, and not DFT (115 atoms): 35 s on one shared H100.", "rev-vdW-DF2 force constants of an adsorbate by finite differences in our DFT code, 2 runs (115 atoms): 321 to 429 s each on 16 vCPUs (AMD EPYC)."]}